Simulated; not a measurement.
{"step": "BF* → B* + F*", "face": "Rh(100)", "about": "Part of a network of reactions for the thermal atomic layer deposition of Rh on itself. The slab was cut from the crystal at rev-vdW-DF2's lattice (a = 3.811 Å), and is 7.6 Å thick, with its lowest 60% of atoms held. In rev-vdW-DF2 its surface energy is 14% above that of the lowest face that was tried, (111). In rev-vdW-DF2's tests of this slab with Cl, CO and an adatom, a finer k-mesh than the energies' moved an energy of adsorption by up to 0.01 eV (0.6%), a wider cell (where the site was the same) by 0.007 eV (0.4%), and more held layers by 0.02 eV (1.1%), where the percentages are of those energies' mean size.", "method": "Plane-wave PAW DFT in our DFT code. rev-vdW-DF2 made the structures and vibrations, from starts that learned potentials proposed, and r²SCAN+rVV10, optB88-vdW and RPBE are single points on those structures. optB88-vdW is close kin to rev-vdW-DF2, so their agreement shows little, and RPBE has no dispersion, so it binds large fragments too weakly. A star marks what is adsorbed. Each fragment is alone in its cell on a clean face, where a film that grows is crowded and rough. Energies are electronic, with no zero-point energy unless they say so. The slab is Rh80, with its lowest 48 atoms held, in a cell of 1.16 nm² by 22.5 Å, with a dipole correction. Its k-mesh is 2×2 shifted for structures and 3×3 for energies, which are extrapolated from a Gaussian smearing of 0.2 eV. Each energy had a search for lower electronic states. rev-vdW-DF2's also tested for a magnet, and the other methods have spin only where it found one. Wavenumbers are with the slab held still, so by the reduced mass the stretch of a bond to one of its atoms is too low, by up to about half where that atom is much the lighter. Reactants and products are each at their lowest found, and apart, from runs that aren't among those timed here. Atoms count as bonded within 1.22 times the sum of their covalent radii plus 0.1 Å, and hollows of different stacking aren't told apart.", "search": "The learned potential PET-MAD began 18 scans and 40 guesses with the bonds half made, and refined the lowest, which it also tried at 24 other places. Another learned potential climbed from 32 copies of the lowest tops. DFT tried 3 of the lowest paths, and a lower one may exist. Moves between sites and conformers are taken to be faster than the step. One calculator jumped between all these structures, which is the likely cause of any warning on its trajectory's energy.", "known_errors": ["Against 15 barriers of small molecules on Ru, Rh, Ir and NiAl, derived from measurements (three are those of functionals that match molecular beams, one of them RPBE), the mean absolute error was 0.41 eV (46% of the mean size) in rev-vdW-DF2, 0.50 (55%) in r²SCAN+rVV10, 0.35 (39%) in optB88-vdW and 0.16 (18%) in RPBE. On average rev-vdW-DF2 put the 7 from the gas 0.56 eV (77%) too low, the 5 splittings on the surface 0.29 eV (31%) too low and the 3 recombinations 0.28 eV (22%) too high. In rev-vdW-DF2, 29 differences between them of over 0.2 eV (0.87 on average) were 58% off, and 86% had the right sign. So rev-vdW-DF2 missed our pass mark (0.2 eV and 25%, with differences under 50% off and 85% right in sign). RPBE met it. Trends between faces are barely tested. No measured case had a halogen, a precursor or a large ligand, or was on Mo or a silicide.", "A random 162 steps were searched again on PET-MAD alone, about three times as hard and from another seed. In rev-vdW-DF2 its top was over 0.1 eV lower (about 14% of a typical barrier) in 24, and that much higher in 11. Only 10 of the lower ones were converged saddles that lead to the products, and those were at most 0.5 eV lower.", "As a test of the program alone, VASP made r²SCAN+rVV10 single points on the same structures for 1099 steps of smaller fragments without spin. Its barriers differed from our DFT code's by a mean 0.004 eV (0.6% of their mean size), and by at most 0.03."], "outcome": "The top is a saddle that was converged on DFT's forces, with a negative curvature along its mode. DFT relaxations from its two sides gave the structures before and after it. Those could stop at 0.05 eV/Å, so either may be a shelf and no true minimum.", "top_above_the_reactants_eV": {"rev-vdW-DF2": 1.72, "r²SCAN+rVV10": 1.66, "optB88-vdW": 1.74, "RPBE": 1.8, "range": "0.14 eV, 8% of their mean size (0.08 eV without RPBE)"}, "reaction_energy_eV": {"rev-vdW-DF2": 0.97, "r²SCAN+rVV10": 0.78, "optB88-vdW": 0.98, "RPBE": 1.07, "range": "0.29 eV, 31% of their mean size (0.20 eV without RPBE)", "signs": "agree"}, "rates": {"about": "By transition-state theory, at kT/h over the highest in free energy of the top and the two sides, with no tunnelling, diffusion or count of equivalent paths. Where two fragments meet, a constant is per site, and is to be multiplied by both coverages. The adsorbate's atoms vibrate harmonically on a rigid slab, with imaginary modes and those under 50 cm⁻¹ raised to that, which understates the entropy of what is loosely bound.", "°C": [200, 300, 400], "forward": {"rev-vdW-DF2_zero_point_change_to_the_top_eV": -0.04, "rev-vdW-DF2_prefactor_over_the_top_at_300_°C_per_s": "4.5e+12", "log10_rate_constant_per_s": {"rev-vdW-DF2": [-5.3, -2.1, 0.1], "r²SCAN+rVV10": [-4.6, -1.6, 0.6], "optB88-vdW": [-5.5, -2.3, -0.1], "RPBE": [-6.1, -2.8, -0.5], "range": [1.5, 1.2, 1.1], "range_without_RPBE": [0.9, 0.7, 0.7]}}, "backward": {"rev-vdW-DF2_zero_point_change_to_the_top_eV": -0.02, "rev-vdW-DF2_prefactor_over_the_top_at_300_°C_per_s": "5.3e+12", "log10_rate_constant_per_s": {"rev-vdW-DF2": [4.9, 6.3, 7.3], "r²SCAN+rVV10": [3.5, 5.2, 6.3], "optB88-vdW": [4.8, 6.2, 7.2], "RPBE": [5.1, 6.5, 7.4], "range": [1.6, 1.3, 1.1], "range_without_RPBE": [1.4, 1.1, 1.0]}}}, "in_rev-vdW-DF2": {"apart": {"BF*": "B to 4 Rh", "B*": "B to 5 Rh", "F*": "F to 2 Rh"}, "along_the_path": {"before": {"eV_against_the_top_on_the_structures_mesh": -1.67, "parting_B1–F2_Å": 1.34, "bonded": "B to 4 Rh"}, "top": {"eV_against_the_top_on_the_structures_mesh": 0.0, "parting_B1–F2_Å": 2.0, "bonded": "B to 5 Rh; F to 2 Rh"}, "after": {"eV_against_the_top_on_the_structures_mesh": -0.69, "parting_B1–F2_Å": 4.29, "bonded": "B to 5 Rh; F to 2 Rh"}}, "at_the_top": {"bonds_to_the_slab_Å": {"B1–Rh(s)": [2.04, 2.04, 2.08, 2.08, 2.2], "F2–Rh(s)": [2.25, 2.26]}, "bader_charge_e": -0.24, "bader_charges_e": {"B1": 0.36, "F2": -0.61}, "work_function_eV": {"clean": 5.37, "with_it": 5.64}, "d_band_centre_of_the_bonded_atoms_when_clean_eV": -1.81, "largest_move_of_a_slab_atom_Å": 0.22, "wavenumbers_cm-1": "197i 115 241 314 546 555", "structure_Å": "B1 0.00 0.00 0.37; F2 0.00 -1.34 1.86; Rh(s) 0.00 0.00 -1.84; Rh(s) -1.47 -1.45 0.15; Rh(s) -1.42 1.43 0.09; Rh(s) 1.47 -1.45 0.15; Rh(s) 1.42 1.43 0.09"}}, "run_times": ["a search for a fragment's poses with the learned potential PET-MAD (82 atoms): 143 s on 16 vCPUs (AMD EPYC).", "a search for a step's saddles with the learned potential PET-MAD (82 atoms): 510 s on 16 vCPUs (Intel Xeon).", "rev-vdW-DF2 search for a saddle and its ends in our DFT code, with the learned potential PET-MAD choosing the steps (82 atoms): 1,207 s on 16 vCPUs (AMD EPYC).", "rev-vdW-DF2 relaxation of a slab in our DFT code (80 atoms): 67 s on 16 vCPUs (Intel Xeon).", "rev-vdW-DF2 single point on a slab in our DFT code, with a search for lower electronic states, 3 runs (80 to 82 atoms): 26 to 531 s each on 16 vCPUs (AMD EPYC).", "r²SCAN+rVV10 single point on a slab in our DFT code, with a search for lower electronic states, 2 runs (80 to 82 atoms): 309 to 397 s each on 16 vCPUs (Intel Xeon).", "optB88-vdW single point on a slab in our DFT code, with a search for lower electronic states, 2 runs (80 to 82 atoms): 98 to 134 s each on 16 vCPUs (Intel Xeon).", "RPBE single point on a slab in our DFT code, with a search for lower electronic states, 2 runs (80 to 82 atoms): 41 to 59 s each on 16 vCPUs (Intel Xeon).", "searches for saddles and their ends with a learned potential, and not DFT (82 atoms): 20 s on one shared H100.", "rev-vdW-DF2 force constants of an adsorbate by finite differences in our DFT code (82 atoms): 356 s on 16 vCPUs (AMD EPYC)."]}